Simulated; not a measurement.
{"formula": "MgRuPtSn", "space_group": "Pmmm", "property": "electric field gradients and quadrupole couplings", "method": {"name": "r²SCAN", "program": "dft", "known_error": "These runs use the DFT code's usual PAW data, as the ground state did."}, "notes": ["The gradients are for atoms at rest. Vzz is the tensor's principal value of largest size. A coupling is the size of eQVzz/h, for the isotope's tabulated quadrupole moment Q (Stone, IAEA, INDC(NDS)-0833, 2021).", "Spin–orbit coupling is left out, which can move the gradients at and beside Pt and Sn. In our tests it moved some heavy elements' by next to nothing, and Bi's in Bi₂Se₃ by over half.", "We haven't compared a gradient at Pt with measurement, so the known error doesn't cover it.", "The gradients are those of the magnetic state, whose order, uneven filling of the orbitals or slight distortion can give a site a gradient or an asymmetry that the structure's symmetry forbids. Where it makes a site's atoms differ, the largest is given. An NQR line leaves out the hyperfine field of that order, which would split it."], "caution": "Some of these results are doubtful; see the notes after them.", "structure": {"cell": {"a": 3.394, "b": 4.28, "c": 4.411}, "sites": [["Mg", "1a", 0, 0, 0], ["Ru", "1d", 0.5, 0, 0.5], ["Pt", "1f", 0.5, 0.5, 0], ["Sn", "1g", 0, 0.5, 0.5]], "relaxed_in": "r²SCAN", "starting_structure": "a calculated one from the Alexandria database"}, "values": {"sites": {"Mg": {"Vzz_1e21_V_per_m2": -1.07, "asymmetry": 0.38, "isotope": "25Mg", "quadrupole_coupling_size_MHz": 5.16, "highest_NQR_line_MHz": 1.51}, "Ru": {"Vzz_1e21_V_per_m2": 4.69, "asymmetry": 0.69, "isotope": "101Ru", "quadrupole_coupling_size_MHz": 52.2, "highest_NQR_line_MHz": 14.5}, "Pt": {"Vzz_1e21_V_per_m2": 20.9, "asymmetry": 0.49, "Vzz_axis": "along a"}, "Sn": {"Vzz_1e21_V_per_m2": -12.1, "asymmetry": 0.3}}}, "ground_state": {"method": "r²SCAN", "program": "dft", "energy_above_hull_meV_per_atom": 86, "magnetic_order": "ferromagnetic", "kind_of_order_is_decided_in_this_method": false}, "notes_on_the_results": {"notes": ["By Löwdin's projections in the DFT code, Pt's d orbitals hold 9.22 electrons, and dxy + dx²−y² − (dxz + dyz)/2 − dz² is −0.07, with z along the axis of Vzz. These counts move charge from anions to cations, so they compare only between sites with like neighbours, and to about 0.03 electron. A positive imbalance makes Vzz more positive, but uneven p orbitals, which aren't counted, often outweigh it.", "The gradient at Pt is what is left of large parts that cancel.", "At Mg, Ru and Sn, a coarser mesh of k-points may change the gradient by up to a quarter, or by 0.04 × 10²¹ V/m² where it is small.", "The remaining notes are on the crystal's structure and ground state.", "DFT often gives a metal weak moments that the real one lacks, so this one's may not be real.", "We don't give the band gap with spin–orbit coupling, which is in doubt."]}, "run_times": {"this_property": ["r²SCAN single point with electric field gradients (4 atoms, 15,504 k-points, spin-polarised): 1.9 min on 16 vCPUs (Intel Xeon).", "r²SCAN single point with electric field gradients on a coarser k-mesh as a check (4 atoms, 6,188 k-points, spin-polarised): 46 s on 16 vCPUs (Intel Xeon).", "r²SCAN single point (4 atoms, 3,380 k-points, spin-polarised): 38 s on 16 vCPUs (AMD EPYC).", "Together these used 53 vCPU-minutes."]}}